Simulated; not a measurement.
{"formula": "KCdF3", "space_group": "Pnma", "property": "spin–orbit splittings at the band edges", "method": {"name": "r²SCAN with spin–orbit coupling", "program": "dft", "known_error": "In our tests on 11 semiconductors with no atom heavier than tellurium, r²SCAN's split-off energies were typically 5% under the measured ones (in Carrier and Wei, arXiv:cond-mat/0403409), while its gaps are usually too narrow, and its spin splittings have had only one test against measurement (Sakano et al., arXiv:1205.3005)."}, "notes": ["The bands, and so the gap, were made self-consistent with spin–orbit coupling, with no atom moved.", "The crystal has an inversion, which with time reversal keeps every level twofold, so no band's spins are split.", "The remaining notes are on the crystal's structure and ground state.", "The gap of a halide in r²SCAN is typically 25 to 35% too narrow, by our tests."], "values": {"r²SCAN_gap_without_the_coupling_eV": 4.11, "r²SCAN_gap_with_the_coupling_eV": 4.1, "valence_top_at": "Γ", "conduction_bottom_at": "Γ", "valence_spin_splitting_meV": 0, "valence_spin_splitting_coefficient_α_eV_Å": 0, "conduction_spin_splitting_meV": 0, "conduction_spin_splitting_coefficient_α_eV_Å": 0}, "structure": {"cell": {"a": 6.178, "b": 8.636, "c": 6.064}, "sites": [["K", "4c", 0.0438, 0.25, 0.4895], ["Cd", "4a", 0, 0, 0], ["F", "4c", 0.4753, 0.25, 0.5794], ["F", "8d", 0.2081, 0.5418, 0.7064]], "relaxed_in": "r²SCAN", "starting_structure": "a measured one from the Crystallography Open Database"}, "ground_state": {"method": "r²SCAN", "program": "dft", "energy_above_hull_meV_per_atom": 0, "magnetic_order": "none"}, "notes_on_the_results": {"notes": ["Without the coupling, the valence edge at Γ has three levels within 15 meV. With it, the second pair of levels there lies 5.8 meV lower than the first, and the third 16 meV lower. The closest fit to one threefold level has a split-off energy of 5.2 meV. That doesn't count as a value, since unrelated levels can fit so small an energy by chance.", "Without the coupling, the conduction edge isn't a threefold level that lies clear of the other bands, so it gets no split-off energy."]}, "run_times": {"this_property": ["r²SCAN+SOC single point with band energies (20 atoms, 36 k-points, with a search for the band edges): 9.0 min on 16 vCPUs (AMD EPYC)."]}}